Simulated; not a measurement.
{"formula": "RbNa2InBr6", "space_group": "R3", "property": "electric field gradients and quadrupole couplings", "method": {"name": "r²SCAN+rVV10", "program": "dft", "known_error": "In our tests on 74 crystals, 83 quadrupole couplings of various elements lay typically 10% from the measured ones, and within 25% four times in five, though small ones can be far off."}, "notes": ["The gradients are for atoms at rest. Vzz is the tensor's principal value of largest size. A coupling is the size of eQVzz/h, for the isotope's tabulated quadrupole moment Q (Stone, IAEA, INDC(NDS)-0833, 2021). A site's number counts its element's sites in the structure's order.", "Spin–orbit coupling is left out, which can move the gradients at and beside In. In our tests it moved some heavy elements' by next to nothing, and Bi's in Bi₂Se₃ by over half.", "The remaining notes are on the crystal's structure and ground state.", "The gap of a halide in r²SCAN+rVV10 is typically 25 to 35% too narrow, by our tests."], "structure": {"cell": {"a": 7.395, "c": 20.256}, "sites": [["Rb", "3a", 0, 0, 0], ["Na", "3a", 0, 0, 0.1945], ["Na", "3a", 0, 0, 0.7149], ["In", "3a", 0, 0, 0.5253], ["Br", "9b", 0.0271, 0.3617, 0.1186], ["Br", "9b", 0.0873, 0.734, 0.2752]], "relaxed_in": "r²SCAN+rVV10", "starting_structure": "a calculated one from the Alexandria database"}, "values": {"sites": {"Rb": {"Vzz_1e21_V_per_m2": 2.27, "asymmetry": 0.0, "isotope": "87Rb", "quadrupole_coupling_size_MHz": 7.33, "highest_NQR_line_MHz": 3.66}, "Na1": {"Vzz_1e21_V_per_m2": 0.22, "asymmetry": 0.0, "isotope": "23Na", "quadrupole_coupling_size_MHz": 0.563, "highest_NQR_line_MHz": 0.282}, "Na2": {"Vzz_1e21_V_per_m2": -0.106, "asymmetry": 0.0, "isotope": "23Na", "quadrupole_coupling_size_MHz": 0.267, "highest_NQR_line_MHz": 0.133}, "In": {"Vzz_1e21_V_per_m2": -0.74, "asymmetry": 0.0, "isotope": "115In", "quadrupole_coupling_size_MHz": 13.8, "highest_NQR_line_MHz": 2.3}, "Br1": {"Vzz_1e21_V_per_m2": 26.2, "asymmetry": 0.3, "Vzz_axis": "towards a neighbouring In", "isotope": "79Br", "quadrupole_coupling_size_MHz": 196, "highest_NQR_line_MHz": 99.3}, "Br2": {"Vzz_1e21_V_per_m2": 22.3, "asymmetry": 0.31, "Vzz_axis": "towards a neighbouring In", "isotope": "79Br", "quadrupole_coupling_size_MHz": 166, "highest_NQR_line_MHz": 84.5}}}, "ground_state": {"method": "r²SCAN+rVV10", "program": "dft", "energy_above_hull_meV_per_atom": 47, "magnetic_order": "none"}, "notes_on_the_results": {"notes": ["By Löwdin's projections, Br1's p orbital along the axis of Vzz holds 1.68 electrons, and the two across it 1.93 each on average; Br2's p orbital along the axis of Vzz holds 1.69 electrons, and the two across it 1.93 each on average. These counts move charge from anions to cations, so they compare only between sites with like neighbours, and to about 0.03 electron. In our tests such counts followed large changes of a gradient, but not always those of about 10%."]}, "run_times": {"this_property": ["r²SCAN+rVV10 single point with electric field gradients (10 atoms, 5×5×5 k-mesh): 59 s on 4 vCPUs (Intel Xeon).", "r²SCAN+rVV10 single point (10 atoms, 5×5×5 k-mesh): 67 s on 4 vCPUs (Intel Xeon).", "Together these used 8.4 vCPU-minutes."]}}